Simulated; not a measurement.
{"property": "capture of carriers at a defect's level", "host": "bixbyite In₂O₃", "formula": "In2O3", "space_group": "Ia-3", "defect": "a vacancy of In", "symbol": "v_In", "level": "(+2/+1)", "lies_on": "site 2 of In's 2 kinds (6 O at a mean 2.19 Å in the crystal)", "series": ["Capture at the levels of v_In in bixbyite In₂O₃", "Capture at the (+2/+1) level of v_In in bixbyite In₂O₃, alone and with a neighbouring defect", "Capture at the (+2/+1) level of defects on a site of In in bixbyite In₂O₃", "Capture at the (+2/+1) level of a vacancy on a cation's site, in several hosts"], "method": "Every value is calculated by DFT, and not measured, in our plane-wave PAW DFT code. Each is under its method's name: the screened hybrid HSE06; DD-r²SCAN, which is r²SCAN with a share of 1/ε∞ = 0.232 of unscreened exact exchange; the middle-range hybrid HISS; or plain r²SCAN, whose gap is too narrow. The cell has 160 sites, on r²SCAN's lattice, with one mean-value k-point and smooth cutoffs centred on 510 eV (HSE06 and HISS) and 540 eV (DD-r²SCAN and r²SCAN). Each charge's start came from a search of many sites, shapes and spins in r²SCAN and HSE06, on an earlier build. HSE06 relaxed those starts. To find two states that a downhill path joins, one charge's structure is then given the other charge and relaxed. Each method relaxed both states at those spins, and followed each along the line through the minima, with closed shells kept unpolarised. Lower electronic states were searched for at both minima's structures, and not at the other points. The points take a looser SCF tolerance than the default, which moved a test's energy by under 0.2 meV. Where the carrier leaves its orbital on the defect, the difference of the two curves is extended as a straight line. Levels have Kumagai and Oba's correction (Phys. Rev. B 89, 195205), and count from that method's own band edges. The ions beyond the cell are added, as a second vibration that a point charge displaces, to the relaxation energies, Huang–Rhys factors, light, barriers and cross-sections. Cross-sections follow Alkauskas, Yan and Van de Walle (Phys. Rev. B 90, 075202), on each method's anharmonic curves. All take HSE06's electron–phonon coupling with the bands within 26 meV of the edge, uncorrected for the cell's charge, and a point charge's Sommerfeld factor at HSE06's harmonic mean mass. That analysis is by our own code. There is no spin–orbit coupling, dispersion term, vibrational entropy or narrowing of the gap by vibrations.", "lab_check": {"result": "This kind missed most of the marks that were set before it was compared with measurements. Only its levels passed. The figures are HSE06's, mostly for Si, Ge and GaN, and no gate oxide or silicon nitride was checked.", "levels": "Passed in HSE06 and DD-r²SCAN, and missed in the other two. 55 of 57 were found, and missed by 0.13 eV on average (10% of the gap), and by up to 0.67. DD-r²SCAN's missed by 0.13, HISS's by 0.18 and r²SCAN's by 0.28. Differences within a host missed by 0.14 eV, which is 90% of their mean size, though those over 0.2 eV had the right sign in 93% of pairs. The only three in oxides (Ga₂O₃ and ZnO) were all about 0.4 eV too shallow (34 to 71% of their depth). HSE06's gaps of GaN and AlN are 8% too narrow, and the other hybrids' 5 to 16% too wide. Oxides' gaps may be further off.", "relaxation_energies": "Missed. 20 were too large by 0.17 eV on average (53% of the measured mean), as an offset and not a factor, and the other hybrids' were larger still. In GaN about 0.07 eV of that comes from how the measured ones are defined. Changes within a host were good to 28%, and those over 0.1 eV had the right sign in 96% of pairs. Ten phonon energies were 37% too low, largely as they leave out the ions beyond the cell.", "light": "Missed. All 16 energies were too low, by 0.45 eV on average (17%; DD-r²SCAN's missed by 12% and HISS's by 11%) and by up to 1.3 in ZnO, though changes over 0.2 eV within a host all had the right sign. Ten widths in GaN were within 11% on average, but their order was unreliable.", "cross_sections": "Missed badly. 30 of 44 got a value. The 16 that release under three times their relaxation energy were off by a median factor of 10, and by up to 10⁵. The other 14 were off by a median factor of about 6,000, and by up to 10¹⁰ or more, nearly all too low, as were all 7 at attractive centres.", "barriers": "Missed. The cross-sections' own had a value for only 11, which missed by 0.02 eV on average, or as much as their size. Of the 16 classical barriers on the curves, 8 were under 0.1 eV, and the rest were 0.12 to 2.3 eV. So a high barrier or a small cross-section here doesn't show that the real capture is slow."}, "known_error": "A random sample, of 69 levels of 25 defects, was repeated in HSE06 in a cell about twice as large, at one k-point. In gaps over 2 eV the levels moved by 0.3% of the gap on average, the relaxation energies by 1.5% of their mean and the barriers by 5% of theirs. In narrower gaps those were 1.3%, 7% and 27%, the last mostly in a few cases. Cross-sections typically moved under twofold, but at worst by over 10⁵ (in Ge). By the later, fuller set of those repeats, about one in nine distances between the minima, and one in seven Huang–Rhys factors, moved by 10% or more. Searching 26 crossings in all coordinates changed their barriers by about 20% of their mean, and lowered 5 by over 0.1 eV. In a small cell, VASP's HSE06 repeated 172 sums of the two relaxation energies to 0.3% of their mean in the wider gaps, and to 0.5% in the narrower. In one more it ended in another electronic state, and was 55% higher. A barrier that rests on an extended curve is rough. Searching 61 defects again, with three times the random moves, found a lower state at 7 of their 183 stable charges (4%).", "definitions": "Q is the mass-weighted distance along the straight line from the higher charge's minimum (x = 0) to the lower's (x = 1). A charge's relaxation energy is its energy at the other's structure above its own minimum. Its phonon energy is from the cell's curvature along Q about that minimum, and its Huang–Rhys factor counts the phonons in its relaxation. A barrier on the curves is the least classical energy at which the two states meet, with the carrier at its band's edge. Tunnelling or a crossing off the line can make a real activation energy far lower, and a repulsive centre's field adds to it. Marcus's is (released − λ)²/4λ, for the mean relaxation energy λ, where the two are within twofold. A capture is inverted if it releases more than the final charge's relaxation energy. Light's energies are vertical ones, between the level and that band's edge. They're given where they lie in the gap and both charges keep the carrier on the defect, and don't show that it glows. A width is at half height, for a Gaussian. It takes one vibration along the line for all those in the cell, and so is narrower than they would give wherever soft and stiff ones both take part. A cross-section is for direct capture by many phonons alone, into one final structure, and is the coefficient over √(3kT/m), with the density-of-states mass. It leaves out capture through excited or hydrogen-like states, other vibrations, Auger capture and light, so a real one can be far larger. The carrier is taken to be in its band, though many oxides trap holes by themselves. A host's atom between the sites, with an empty site beside it, has sometimes just swung aside by about 1 Å, with its bonds whole. A small v is a vacancy.", "notes_with_values_in_HSE06_unless_they_name_another_method": ["In this host HSE06 traps a hole with no defect, about 0.12 eV from its band's edge. So a defect binds one only by as much as its level is deeper than that.", "Some of these results are doubtful; see the notes after them."], "band_gap_eV": {"HSE06": 2.6, "DD-r²SCAN": 3.52, "HISS": 3.55, "r²SCAN": 1.67}, "level_above_valence_band_eV": {"HSE06": 0.57, "DD-r²SCAN": 1.14, "HISS": 1.11, "r²SCAN": -0.12}, "distance_between_the_minima_u½Å": {"HSE06": 2.92, "DD-r²SCAN": 3.0, "HISS": 3.08, "r²SCAN": 1.97}, "longest_move_of_an_atom_Å": {"HSE06": 0.17, "DD-r²SCAN": 0.17, "HISS": 0.17, "r²SCAN": 0.08}, "part_of_each_relaxation_energy_from_ions_beyond_the_cell_eV": 0.22, "states": [{"charge": 2, "net_spin_μB": 3, "structure_in_HSE06": "A 6-fold site of In is empty. Of the host's other atoms, these have drawn together: O–O from 2.96 to 1.30 Å. Of the host's other atoms, these have drawn apart: In–O from 2.23 to 3.15 Å and O–In from 2.23 to 3.15 Å.", "relaxation_is_a_rough_one_from_an_extended_curve_in": "r²SCAN", "relaxation_energy_eV": {"HSE06": 0.88, "DD-r²SCAN": 1.06, "HISS": 1.19, "r²SCAN": 0.35}, "phonon_energy_meV": {"HSE06": 27, "DD-r²SCAN": 28, "HISS": 29, "r²SCAN": 19}, "Huang_Rhys_factor": {"HSE06": 28.0, "DD-r²SCAN": 33.0, "HISS": 37.0, "r²SCAN": 10.0}}, {"charge": 1, "net_spin_μB": 2, "structure_in_HSE06": "A 6-fold site of In is empty. Of the host's other atoms, these have drawn together: O–O from 2.96 to 1.30 Å. Of the host's other atoms, these have drawn apart: In–O from 2.23 to 3.17 Å and O–In from 2.23 to 3.15 Å.", "relaxation_energy_eV": {"HSE06": 1.09, "DD-r²SCAN": 1.17, "HISS": 1.26, "r²SCAN": 0.5}, "phonon_energy_meV": {"HSE06": 31, "DD-r²SCAN": 31, "HISS": 32, "r²SCAN": 24}, "Huang_Rhys_factor": {"HSE06": 31.0, "DD-r²SCAN": 33.0, "HISS": 36.0, "r²SCAN": 14.0}}], "electron_capture": {"reaction": "v_In(+2) + e⁻ → v_In(+1)", "centre": "attractive", "energy_released_eV": {"HSE06": 2.04, "DD-r²SCAN": 2.38, "HISS": 2.44, "r²SCAN": 1.79}, "barrier_rests_on_an_extended_curve_in": "HSE06, DD-r²SCAN and HISS", "Marcus's_barrier_eV": {"HSE06": 0.28, "DD-r²SCAN": 0.36, "HISS": 0.3, "r²SCAN": 1.1}, "emitted_light_eV": {"HSE06": 0.94, "DD-r²SCAN": 1.21, "HISS": 1.18, "r²SCAN": 1.29}, "its_width_at_0_K_eV": {"HSE06": 0.47, "DD-r²SCAN": 0.49, "HISS": 0.5, "r²SCAN": 0.37}, "absorbed_light_that_frees_the_carrier_eV": {"DD-r²SCAN": 3.44}, "doubts_on_the_cross_section": "An attractive centre often captures much faster through its hydrogen-like states.", "direct_multiphonon_cross_section_at_300_K_cm²": {"HSE06": 4e-17, "DD-r²SCAN": 2.3e-18, "HISS": 4.1e-18, "r²SCAN": 3.4e-21}, "its_range_among_the_hybrids_in_decades": 1.2, "in_HSE06": {"coupling_eV_per_u½Å": 0.007, "coupling_taken_at": "v_In(+1)", "Sommerfeld_factor_at_300_K": 14.0, "coefficient_at_300_K_cm³_per_s": 1e-09, "cross_section_cm²": {"150 K": 1.2e-17, "450 K": 9.9e-17}, "its_activation_energy_near_300_K_eV": 0.06}}, "hole_capture": {"reaction": "v_In(+1) + h⁺ → v_In(+2)", "centre": "repulsive", "energy_released_eV": {"HSE06": 0.57, "DD-r²SCAN": 1.14, "HISS": 1.11, "r²SCAN": -0.12}, "barrier_rests_on_an_extended_curve_in": "DD-r²SCAN", "barrier_on_the_curves_eV": {"HSE06": 0.04, "DD-r²SCAN": 0.0, "HISS": 0.0}, "Marcus's_barrier_eV": {"HSE06": 0.04, "DD-r²SCAN": 0.0, "HISS": 0.0, "r²SCAN": 0.18}, "emitted_light_eV": {"DD-r²SCAN": 0.08}, "absorbed_light_that_frees_the_carrier_eV": {"HSE06": 1.66, "DD-r²SCAN": 2.31, "HISS": 2.36, "r²SCAN": 0.37}, "doubts_on_the_cross_section": "In HSE06 the curves cross close to the minimum at which the coupling was taken, where a coupling that is linear in the move vanishes, so the cross-section may be off tenfold or more, mostly by being too small. A point charge overstates the repulsion of so heavy or weakly screened a carrier.", "direct_multiphonon_cross_section_at_300_K_cm²": {"HSE06": 6.5e-22, "r²SCAN": 2.6e-23}, "in_HSE06": {"coupling_eV_per_u½Å": 0.02, "coupling_taken_at": "v_In(+1)", "Sommerfeld_factor_at_300_K": 3.1e-06, "coefficient_at_300_K_cm³_per_s": 3.4e-15, "cross_section_cm²": {"150 K": 7.9e-24, "450 K": 5.2e-21}, "its_activation_energy_near_300_K_eV": 0.14}}, "agreement_between_methods": {"the_level_lies": {"in the gap's lower half": "HSE06, DD-r²SCAN and HISS", "outside the gap": "r²SCAN"}, "the_lower_barrier_on_the_curves_is": {"the hole's": "HSE06, DD-r²SCAN, HISS and r²SCAN"}, "the_electron's_capture_is": {"inverted": "HSE06, DD-r²SCAN, HISS and r²SCAN"}, "the_hole's_capture_is": {"not inverted": "HSE06, HISS and r²SCAN", "inverted": "DD-r²SCAN"}, "range_of_λ_among_the_hybrids_as_percent_of_its_mean": 21}, "atoms_in_HSE06": {"orbital_that_takes_the_carrier": "By Löwdin's projections at x = 0.5 and one k-point, which can make like atoms differ, it has 77% on O5 (mostly p), and 2% on the half of the atoms that is furthest from the defect.", "bonds_and_near_distances_that_change_most_Å_from_+2_to_+1": ["In1–O5 2.274 → 2.103", "In3–O5 2.171 → 2.040", "In2–O5 2.180 → 2.065", "O3–O4 3.866 → 3.957", "O4–O5 2.969 → 3.059", "In2–O10 2.131 → 2.217", "In3–O8 2.174 → 2.237", "In1–O9 2.122 → 2.183", "O3–O1 3.914 → 3.970"], "shortest_distances_between_a_vacancy's_neighbours_Å": ["O–O 1.30 → 1.30 (2.96 in the perfect crystal)", "O–O 2.97 → 2.98 (2.83 in the perfect crystal)", "O–O 2.97 → 3.06 (2.83 in the perfect crystal)", "O–O 3.07 → 3.07 (2.81 in the perfect crystal)", "O–O 3.07 → 3.10 (2.81 in the perfect crystal)", "O–O 3.22 → 3.26 (2.81 in the perfect crystal)"], "columns": "atom | place at x = 0, in Å from the defect's middle | move to x = 1, in Å | moments at x = 0 and 1, in μB | Bader charges likewise", "nearest_atoms": ["O1 | 1.75 -0.44 0.48 | 0.02 -0.01 -0.01 | 0.47 0.47 | -0.40 -0.40", "O2 | 1.75 0.44 -0.48 | 0.01 -0.02 -0.01 | 0.47 0.47 | -0.40 -0.40", "O3 | -1.19 1.48 -1.25 | -0.02 0.01 -0.05 | 0.04 0.03 | -1.26 -1.27", "O4 | -1.19 -1.48 1.25 | -0.01 -0.06 0.01 | 0.04 0.01 | -1.26 -1.28", "O5 | -0.91 1.43 1.81 | -0.01 0.05 -0.06 | 0.86 0.00 | -0.74 -1.28", "O6 | -0.91 -1.43 -1.81 | 0.00 -0.01 -0.01 | 0.86 0.86 | -0.74 -0.74", "In1 | -2.19 2.51 0.28 | 0.08 -0.04 0.07 | 0.01 0.00 | 1.98 1.98", "In2 | -2.28 -0.12 2.51 | 0.12 0.11 -0.03 | 0.01 0.00 | 1.99 1.99", "In3 | 0.41 2.97 2.58 | -0.10 -0.08 -0.02 | 0.01 0.00 | 1.98 1.98", "O7 | -0.83 4.05 1.12 | -0.01 0.10 0.01 | 0.01 0.00 | -1.30 -1.31", "O8 | 1.95 3.69 1.22 | -0.02 -0.01 0.00 | 0.00 0.00 | -1.31 -1.31", "O9 | -3.17 3.66 -1.21 | 0.03 -0.02 0.03 | 0.00 0.00 | -1.31 -1.31", "O10 | -3.66 -1.37 3.54 | 0.05 0.03 -0.04 | 0.00 0.00 | -1.31 -1.31"]}, "curves_in_HSE06": {"columns": "x | Q in u½Å | the cell's energy in eV above its own minimum, of v_In(+2) | of v_In(+1). Brackets mark a point that the curve leaves out, as one charge's electrons are changing their state there or before it, and a dash one that wasn't obtained.", "points": ["-1.94 | -5.65 | 2.589 | –", "-1.40 | -4.10 | 1.391 | –", "-0.91 | -2.65 | 0.593 | –", "-0.44 | -1.27 | 0.139 | (1.023)", "0.00 | 0.00 | 0.000 | 0.872", "0.25 | 0.73 | 0.046 | 0.504", "0.50 | 1.46 | 0.183 | 0.230", "0.75 | 2.19 | 0.400 | 0.059", "1.00 | 2.92 | 0.660 | 0.000", "1.39 | 4.05 | (1.000) | 0.152", "1.76 | 5.15 | – | 0.616", "2.13 | 6.23 | – | 1.418", "2.51 | 7.32 | – | 2.622"]}, "host_crystal": {"primitive_cell_Å": ["5.0785 5.0785 5.0785", "5.0785 -5.0785 -5.0785", "-5.0785 5.0785 -5.0785"], "supercell_matrix": [[-1, 1, 0], [-1, -1, -2], [-1, -2, -1]], "nearest_image_Å": 14.4, "means_over_directions_in_r²SCAN": {"optical_permittivity": 4.31, "static_permittivity": 10.5, "mean_longitudinal_optical_phonon_meV": 70}, "masses_of_one_band_and_valley_in_HSE06": {"electron": {"density_of_states": 0.22, "harmonic_mean": 0.22}, "hole": {"density_of_states": 5.0, "harmonic_mean": 4.4}}}, "notes_on_the_results": {"notes_with_values_in_HSE06_unless_they_name_another_method": ["The search for starts, in HSE06 or r²SCAN, met a state a little under its own lowest v_In(+2), at this charge or another, in which the host had rearranged further or another defect had formed. That state wasn't taken as a start.", "In the search for starts v_In(+2) had another spin within 0.1 eV, so its spin is undecided.", "The search for starts, in HSE06 or r²SCAN, met a state well under its own lowest v_In(+1), at this charge or another, in which the host had rearranged further or another defect had formed. That state wasn't taken as a start.", "In r²SCAN the level lies outside the gap, so one of the two charges would give up its carrier to a band."]}, "run_times": ["HSE06 relaxation and search for lower electronic states in our DFT code, 3 runs (159 atoms): 33 to 40 s each on one H200.", "HSE06 in our DFT code: both charges' relaxations, the points of both curves, and the searches for lower electronic states (159 atoms): 295 s on one H200.", "HSE06 relaxation of the perfect supercell, and band edges in the primitive cell, in our DFT code (160 atoms): 18 s on one H200.", "HSE06 electron–phonon couplings with the band edges in our DFT code (159 atoms): 163 s on one H200.", "DD-r²SCAN in our DFT code: both charges' relaxations, the points of both curves, and the searches for lower electronic states (159 atoms): 345 s on one H200.", "DD-r²SCAN relaxation of the perfect supercell, and band edges in the primitive cell, in our DFT code (160 atoms): 17 s on one H100.", "HISS in our DFT code: both charges' relaxations, the points of both curves, and the searches for lower electronic states (159 atoms): 346 s on one H200.", "HISS relaxation of the perfect supercell, and band edges in the primitive cell, in our DFT code (160 atoms): 38 s on one H200.", "r²SCAN in our DFT code: both charges' relaxations, the points of both curves, and the searches for lower electronic states (159 atoms): 1,125 s on 32 vCPUs (AMD EPYC).", "r²SCAN relaxation of the perfect supercell, and band edges in the primitive cell, in our DFT code (160 atoms): 28 s on 32 vCPUs (AMD EPYC)."]}